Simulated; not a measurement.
{"formula": "CoSi", "space_group": "P2_13", "property": "phonon-limited electrical resistivity", "method": {"name": "An attempt at harmonic phonons and their coupling to the electrons by linear response in r²SCAN, without spin–orbit coupling, and then at the Boltzmann equation, whose result our own script scales to the converged plasma energy", "program": "dft", "known_error": "In our tests it gave 0.35 to 1.6 times the measured resistivities of 37 compounds, and typically 0.85 times. Those runs had passed the checks that this one failed."}, "notes": ["The DFT code relaxed the crystal again in r²SCAN, where its volume is the same. Linear response gave its harmonic phonons and their coupling to the electrons, on a mesh that stands for a supercell 13 Å wide. The electrons' smearing of 0.4 eV, with which the phonons were calculated, can hide a weak charge-density wave."], "caution": "Some of these results are doubtful; see the notes after them.", "values": {"resistivity_300K_microohm_cm": null}, "structure": {"cell": {"a": 4.383}, "sites": [["Co", "4a", 0.1043, 0.1043, 0.1043], ["Si", "4a", 0.4065, 0.4065, 0.4065]], "relaxed_in": "r²SCAN", "starting_structure": "a measured one from the Crystallography Open Database"}, "ground_state": {"method": "r²SCAN", "program": "dft", "energy_above_hull_meV_per_atom": 0, "magnetic_order": "none"}, "notes_on_the_results": {"notes": ["No value is given. It is a semimetal or a poor metal, with a plasma energy of 0.8 eV in r²SCAN, whose few carriers depend too much on the functional and the mesh.", "The run's numbers follow all the same. They may be far off.", "By the Boltzmann equation, phonons give a perfect crystal 67.6 μΩ cm at 300 K.", "Carriers, in r²SCAN: a plasma energy of 0.78 eV, 0.17 states per eV per atom at the Fermi level, and a root mean square speed of 0.12 × 10⁶ m/s.", "Scattering: λ = 0.09, and λ_tr = 0.10 with each collision counted by how much it turns the current. Half of λ_tr comes from phonons under 26.9 meV. The lifetime, by Drude's formula, is 118 fs.", "In μΩ cm, the resistivity is 1207 λ_tr over the square of the plasma energy in eV, times 0.89 for how fully 300 K excites the phonons, and times 0.40 for the rest: the current favours the states that scatter least, and the bands change within kT of the Fermi level. With only the temperature and the phonons' excitation changed, as in Ziman's formula, it rises by 0.411% per K at 300 K, and falls to 5.4 μΩ cm at 77 K, where that formula errs high.", "The mean free path, weighted by the current, is 33.6 nm. A square wire 8 nm wide would have 277 μΩ cm, if its walls scatter every electron diffusely.", "By Drude's formula, the resistivity is scaled from the plasma energy on the Fermi surface's mesh to the converged one. The mean free path isn't scaled, and its change with the mesh isn't given. With an eighth of the points on the mesh for the Fermi surface, the resistivity comes out 13% higher, and the wire's differs by 11%. That is usually mostly the coarser mesh's own error, and no error bar. The density of states on the mesh for the Fermi surface is 30% above the converged one, so λ is probably about as much too high. The phonons' own mesh wasn't refined. The phonons were calculated directly at none of the wavevectors that would double the primitive cell, so an instability there could be missed.", "The remaining notes are on the crystal's structure and ground state.", "Learned potentials relaxed some other structures of this formula and put them higher, and DFT didn't calculate them, so one may still be lower."]}, "run_times": {"this_property": ["r²SCAN single point, 2 runs (8 atoms): 3 s (108 k-points) and 10 s (1,024 k-points) on 4 vCPUs.", "r²SCAN relaxation (8 atoms, 432 k-points, 2 steps): 11 s on 4 vCPUs (Intel Xeon 6975P-C).", "r²SCAN DFPT electron–phonon coupling with its ground state, Boltzmann resistivity and Eliashberg equations (8 atoms, 9×9×9 k-mesh, 3×3×3 q-mesh, 20×20×20 fine k- and q-mesh): 43 min on 60 vCPUs (AMD EPYC).", "Together these used 43 vCPU-hours."]}}